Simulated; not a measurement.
{"formula": "TiCoBeGa", "space_group": "F-43m", "property": "Bader charges", "method": {"name": "r²SCAN, with Bader's analysis of the density", "program": "our DFT code", "known_error": "In our tests on over 100 crystals, our DFT code's and VASP's mean charges of an element differed by 0.01 e in the median, and by about 0.3 e at most, in perchlorates, where our DFT code's match a calculation with all the electrons."}, "notes": ["A Bader charge is not an oxidation state: in a salt it's usually smaller, and in an alloy it also counts how the atoms share the space.", "Our own script averages the atoms' charges, and gives any maximum of the density on a bond between two like atoms of a non-metal or metalloid to those atoms.", "The remaining notes are on the crystal's structure and ground state.", "r²SCAN puts the magnetic metals Cr, Fe and Co too low in energy beside many of their compounds, so one that has been made can seem unstable, most of all where that element is among its competing phases.", "In an intermetallic compound, boride, carbide or silicide of a transition metal, the gap in r²SCAN can be too wide as well as too narrow."], "structure": {"cell": {"a": 5.725}, "sites": [["Ti", "4a", 0, 0, 0], ["Co", "4c", 0.25, 0.25, 0.25], ["Be", "4d", 0.75, 0.75, 0.75], ["Ga", "4b", 0.5, 0.5, 0.5]], "relaxed_in": "r²SCAN", "starting_structure": "a calculated one from the Open Quantum Materials Database"}, "values": {"mean_charges_e": {"Ti": 1.21, "Co": -1.24, "Be": 0.94, "Ga": -0.91}, "mean_basin_volumes_Å3": {"Ti": 9.8, "Co": 15.3, "Be": 5.0, "Ga": 16.8}}, "ground_state": {"method": "r²SCAN", "program": "our DFT code", "energy_above_hull_meV_per_atom": 82, "magnetic_order": "none"}, "run_times": {"this_property": ["Our DFT code, r²SCAN single point with Bader charges (4 atoms, 9×9×9 k-mesh): 17 s on 4 vCPUs (Intel Xeon)."]}}